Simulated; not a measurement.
{"formula": "MgAu5Sb", "space_group": "P4/mmm", "property": "Mössbauer parameters", "of": {"nucleus": "197Au"}, "method": {"name": "r²SCAN", "program": "dft", "known_error": "Those of linear gold(I) were 11 to 38% too small, and those of square-planar gold(III) up to 1.9 mm/s off, most of all where the measured one is near zero."}, "notes": ["Spin–orbit coupling is left out, which can move the gradients at and beside Au and Sb. In our tests it moved some heavy elements' by next to nothing, and Bi's in Bi₂Se₃ by over half."], "structure": {"cell": {"a": 4.085, "c": 8.237}, "sites": [["Mg", "1a", 0, 0, 0], ["Au", "1c", 0.5, 0.5, 0], ["Au", "4i", 0, 0.5, 0.2498], ["Sb", "1d", 0.5, 0.5, 0.5]], "relaxed_in": "r²SCAN", "starting_structure": "a calculated one from the Alexandria database"}, "values": {"sites": {"Au1": {"isomer_shift_mm_per_s": null, "quadrupole_splitting_mm_per_s": -1.01, "Vzz_1e21_V_per_m2": -9.51, "asymmetry": 0, "Vzz_axis": "along c"}, "Au2": {"isomer_shift_mm_per_s": null, "quadrupole_splitting_mm_per_s": 0.66, "Vzz_1e21_V_per_m2": 5.77, "asymmetry": 0.72, "Vzz_axis": "along c"}}}, "ground_state": {"method": "r²SCAN", "program": "dft", "energy_above_hull_meV_per_atom": 69, "magnetic_order": "none"}, "notes_on_the_results": {"notes": ["The parameters are for atoms at rest. Velocities are for the γ ray of 77.3 keV. The splitting has the sign of eQVzz, for the ground level's tabulated quadrupole moment Q of +547 mb (Stone, IAEA, INDC(NDS)-0833, 2021). A site's number counts its element's sites in the structure's order.", "At Au1 the isomer shift comes out as +1.36 mm/s.", "At Au2 the isomer shift comes out as +1.50 mm/s.", "By Löwdin's projections in the DFT code, Au1's d orbitals hold 9.78 electrons, and dxy + dx²−y² − (dxz + dyz)/2 − dz² is +0.02, with z along the axis of Vzz; Au2's d orbitals hold 9.74 electrons, and dxy + dx²−y² − (dxz + dyz)/2 − dz² is +0.01, with z along the axis of Vzz. These counts move charge from anions to cations, so they compare only between sites with like neighbours, and to about 0.03 electron. A positive imbalance makes Vzz more positive, but uneven p orbitals, which aren't counted, often outweigh it.", "The isomer shift is against a source in Pt, from the density at the nucleus by a straight line that is fitted to the measured shifts of 12 sites. It misses those by nearly a fifth of their range, so the shift isn't given as a value."]}, "run_times": {"this_property": ["r²SCAN single point with electric field gradients (7 atoms, 2,744 k-points): 96 s on 4 vCPUs (Intel Xeon).", "r²SCAN single point with electric field gradients on a coarser k-mesh as a check (7 atoms, 1,352 k-points): 30 s on 4 vCPUs (Intel Xeon).", "r²SCAN single point (7 atoms, 648 k-points): 20 s on 4 vCPUs (AMD EPYC).", "Together these used 9.7 vCPU-minutes."]}}